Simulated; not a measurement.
{"formula": "C10H12FeN6O2PdS4", "space_group": "P-1", "property": "relaxed structure and formation energy", "method": {"name": "r²SCAN+rVV10", "program": "dft", "known_error": "On molecular and organic crystals with hydrogen in our tests, none with a Hubbard U, it put 14 formation energies 0.1 eV per atom below their measured enthalpies, and made volumes 5% too small, on average. Its competing phases and elements may have used any of our builds. Put on one zero, their energies agreed within 0.13 meV per atom in nine of ten, but about one magnetic run in fifty ended in another state."}, "notes": ["The hull is built from a list of measured and predicted phases of these elements, in the same method. Most of those were relaxed by a learned potential and then loosely by DFT, which in a few left the potential's cell as it was.", "In our tests the cohesive energies of 22 transition metals missed by 0.4 eV per atom on average, and a compound carries its elements' errors in proportion.", "The formation energy leaves out zero-point energy, which matters with so much hydrogen.", "An organic compound can lie far above the hull and still keep, since its bonds change only over high barriers.", "The groups are judged by their atoms' distances, and leave out bonds to metals.", "A label such as C1 counts that element's sites, in the structure's order.", "Its gap is called direct or indirect in the zone of the magnetic cell, which is twice as large as the crystal's primitive cell and folds its bands.", "Without a U, the gap in r²SCAN+rVV10 of a compound with moments on an open d shell can be several times too narrow.", "r²SCAN+rVV10 can choose the wrong magnetic order, or give one to a crystal that really has none."], "caution": "Some of these results are doubtful; see the notes after them.", "values": {"formation_energy_eV_per_atom": -0.11, "energy_above_hull_meV_per_atom": 281, "cohesive_energy_eV_per_atom": 4.59, "band_gap_eV": 0.29, "gap_is_direct": true, "least_direct_gap_eV": 0.29, "density_g_per_cm3": 2.04, "volume_Å3_per_atom": 12.2, "magnetic_order": "antiferromagnetic", "kind_of_order_is_decided_in_this_method": false, "net_moment_μB_per_formula_unit": 0.0, "covalent_groups_of_non_metals_per_formula_unit": {"C4H4N2": 1, "CNS": 4, "CH4O": 2}, "dimensions_of_bonding": 2, "is_polar": false, "nearest_neighbours_Å": {"O–H": 1.0, "C–H": 1.08, "C–N": 1.17, "C–S": 1.64, "Fe–N": 2.06, "Pd–S": 2.34}, "neighbours": {"Fe": "4 N (2 at 2.06 and 2 at 2.09 Å) and 2 O at 2.11 Å [FeN₄O₂ octahedron]", "Pd": "4 S (2 at 2.34 and 2 at 2.36 Å) [PdS₄ square, angles 87 to 93°]", "C1 and C2": "1 H at 1.08 to 1.09 Å, 1 N at 1.33 Å and 1 C at 1.39 Å (N–C–C 121°)", "C3 and C5": "1 N at 1.17 Å and 1 S at 1.64 Å (N–C–S 177 to 178°)", "C4": "3 H at 1.09 Å and 1 O at 1.43 Å", "O": "1 H at 1.00 Å, 1 C at 1.43 Å and 1 Fe at 2.11 Å (C–O–Fe 121°)", "N1": "2 C at 1.33 Å (118° apart)", "N2 and N3": "1 C at 1.17 Å and 1 Fe at 2.06 to 2.09 Å (C–N–Fe 166 to 171°)", "H1, H3, H4, H5 and H6": "1 C at 1.08 to 1.09 Å", "H2": "1 O at 1.00 Å, facing 1 N at 1.74 Å (O–H···N 161°)", "S1 and S2": "1 C at 1.64 Å and 1 Pd at 2.34 to 2.36 Å (C–S–Pd 104 to 108°)"}, "lowest_mixture_of_other_formulas": [{"formula": "NH4CH2O2N", "space_group": "Ibam", "share_of_atoms": 0.306, "formation_energy_eV_per_atom": -0.731, "structure_is_from": "the Materials Project"}, {"formula": "C3H6N6", "space_group": "P2_1/c", "share_of_atoms": 0.232, "formation_energy_eV_per_atom": -0.23}, {"formula": "C", "share_of_atoms": 0.204}, {"formula": "NH4FeS2", "space_group": "C2/m", "share_of_atoms": 0.148, "formation_energy_eV_per_atom": -0.474, "structure_is_from": "our own calculations"}, {"formula": "PdS2", "space_group": "Pbca", "share_of_atoms": 0.083, "formation_energy_eV_per_atom": -0.343, "structure_is_from": "the Materials Project"}, {"formula": "FeS2", "space_group": "Pnnm", "share_of_atoms": 0.028, "formation_energy_eV_per_atom": -0.57, "structure_is_from": "the Materials Project"}], "energy_above_that_mixture_meV_per_atom": 281}, "structure": {"cell": {"a": 7.306, "b": 7.803, "c": 8.214, "alpha": 90.89, "beta": 92.73, "gamma": 69.87}, "sites": [["Fe", "1a", 0, 0, 0], ["Pd", "1h", 0.5, 0.5, 0.5], ["C", "2i", 0.0147, 0.4263, 0.3509], ["C", "2i", 0.0167, 0.3245, 0.4888], ["C", "2i", 0.2853, 0.8932, 0.3241], ["C", "2i", 0.3004, 0.1841, 0.9176], ["C", "2i", 0.3597, 0.6885, 0.8396], ["O", "2i", 0.0967, 0.2095, 0.921], ["N", "2i", 0.0023, 0.3982, 0.6373], ["N", "2i", 0.1868, 0.9537, 0.2075], ["N", "2i", 0.2233, 0.8064, 0.884], ["H", "2i", 0.0267, 0.366, 0.2301], ["H", "2i", 0.0362, 0.2739, 0.8173], ["H", "2i", 0.0296, 0.1822, 0.4793], ["H", "2i", 0.3191, 0.314, 0.8929], ["H", "2i", 0.3664, 0.1345, 0.0369], ["H", "2i", 0.3701, 0.0851, 0.824], ["S", "2i", 0.4175, 0.8179, 0.4919], ["S", "2i", 0.4465, 0.4784, 0.2166]], "relaxed_in": "r²SCAN+rVV10", "before_relaxation": {"source": "a measured one from the Crystallography Open Database", "space_group": "P-1", "cell": {"a": 7.572, "b": 7.701, "c": 8.507, "alpha": 86.85, "beta": 87.6, "gamma": 69.58}, "sites": [["Fe", "1a", 0, 0, 0], ["Pd", "1h", 0.5, 0.5, 0.5], ["C", "2i", 0.0163, 0.4092, 0.3698], ["C", "2i", 0.0395, 0.3194, 0.5145], ["C", "2i", 0.2626, 0.8834, 0.3158], ["C", "2i", 0.2883, 0.2101, 0.9461], ["C", "2i", 0.363, 0.6932, 0.8284], ["O", "2i", 0.0996, 0.2171, 0.9326], ["N", "2i", 0.0241, 0.4075, 0.6464], ["N", "2i", 0.1667, 0.9357, 0.2081], ["N", "2i", 0.2327, 0.8074, 0.8799], ["H", "2i", 0.016, 0.358, 0.283], ["H", "2i", 0.058, 0.279, 0.847], ["H", "2i", 0.062, 0.194, 0.521], ["H", "2i", 0.301, 0.325, 0.92], ["H", "2i", 0.336, 0.155, 0.062], ["H", "2i", 0.364, 0.166, 0.86], ["S", "2i", 0.3933, 0.8228, 0.4757], ["S", "2i", 0.4451, 0.4739, 0.2354]]}}, "measured": ["The calculation began from the structure of COD 4330732 (Inorganic Chemistry, 2012, doi:10.1021/ic3016673)."], "notes_on_the_results": {"notes": ["DFT reaches this structure both by itself and after a learned potential has taken the relaxation's first steps. No distortion of lower symmetry was looked for, except any that an order of spins or orbitals brings, so the crystal may be unstable against one.", "Its volume ends 5% smaller than in the measured structure from which it began. The calculation leaves out thermal and zero-point expansion.", "The strongest bonds, judged by their lengths, form layers and separate C₄H₄N₂ groups, and the shortest contact between those is N–H at 1.74 Å. Between atoms other than H it is O–N at 2.71 Å.", "The formation energy is relative to ferromagnetic bcc Fe, fcc Pd (ferromagnetic in r²SCAN+rVV10, unlike the real metal; the moments lower that metal by about 10 meV per Pd atom), graphite, O₂ molecules, N₂ molecules, H₂ molecules and orthorhombic S₈.", "The FeS₂ in the mixture lies 7 meV per atom below its usual form, which is in space group Pa-3 (COD 7700358).", "No other structure of this formula was found to lie lower.", "With one of its ions in another spin state, the crystal lies about as low, and the real one may be in that state."]}, "run_times": {"relaxation_and_ground_state": ["The learned potential PET-OMat, first guess at the structure, which DFT may not use (36 atoms): 23 s on 4 vCPUs (AMD EPYC).", "r²SCAN+rVV10 single point, 24 runs: from 12 s (36 atoms, 48 k-points, light settings) to 1.7 min (72 atoms, 60 k-points, spin-polarised, light settings) on 16 vCPUs, summing to 14 min.", "r²SCAN+rVV10 relaxation, 12 runs: from 12 s (36 atoms, 48 k-points, 2 steps) to 5.0 min (72 atoms, 24 k-points, spin-polarised, 21 steps) on 16 vCPUs (AMD EPYC), summing to 18 min.", "r²SCAN+rVV10 single point with band energies, 4 runs (72 atoms, 60 k-points, spin-polarised): from 84 s (bands at 15 k-points) to 3.3 min (bands at 85 k-points) on 16 vCPUs (AMD EPYC), summing to 8.2 min.", "r²SCAN+rVV10 single point, 2 runs (36 atoms, 120 k-points): 21 s and 58 s (spin-polarised) on 16 vCPUs (AMD EPYC).", "r²SCAN+rVV10 relaxation, 5 runs (36 atoms): from 15 s (48 k-points, 2 steps) to 2.2 min (48 k-points, spin-polarised, 17 steps) on 16 vCPUs (AMD EPYC), summing to 4.4 min.", "Together these used 12 vCPU-hours."]}}